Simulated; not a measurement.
{"formula": "BaSrCo2O6", "space_group": "P-6m2", "property": "band gap", "method": {"name": "HSE06, without phonons or spin–orbit coupling", "program": "dft", "known_error": "In our tests on 44 magnetic insulators of 3d metals, HSE06 missed the measured gap, mostly an edge of absorption, by 0.7 eV on average, and was usually too wide."}, "notes": ["Excitations within a partly filled d shell can absorb light far below this gap.", "Coordinates of k are in the reciprocal axes of the conventional cell.", "The remaining notes are on the crystal's structure and ground state.", "r²SCAN+U can choose the wrong magnetic order, or give one to a crystal that really has none."], "caution": "The crystal's structure or ground state is in some doubt; see the notes after the results.", "structure": {"cell": {"a": 5.547, "c": 4.736}, "sites": [["Ba", "1a", 0, 0, 0], ["Sr", "1d", "1/3", "2/3", 0.5], ["Co", "2i", "2/3", "1/3", 0.2496], ["O", "3j", 0.5153, 0.4847, 0], ["O", "3k", 0.8172, 0.1828, 0.5]], "relaxed_in": "r²SCAN+U (U = 2.3 eV on Co)", "starting_structure": "a calculated one from the Materials Project"}, "values": {"band_gap_eV": 2.67, "gap_type": "direct", "valence_top_at": "Γ", "conduction_bottom_at": "Γ", "least_direct_gap_eV": 2.67, "sizes_of_the_largest_moments_within_atomic_spheres_μB": {"Co": 0.98}}, "ground_state": {"method": "r²SCAN+U", "program": "dft", "energy_above_hull_meV_per_atom": 21, "band_gap_eV": 1.35, "magnetic_order": "ferromagnetic", "kind_of_order_is_decided_in_this_method": false}, "notes_on_the_results": {"notes": ["Both edges belong to the minority spin.", "The conduction bands are as low at a point near k = (0, 0, 0.25), to within 0.01 eV.", "The remaining notes are on the crystal's structure and ground state.", "The magnetic order is undecided, since the lowest states are too close to rank with confidence."]}, "run_times": {"this_property": ["HSE06 single point with band energies (10 atoms, 64 k-points, bands at 3 k-points, spin-polarised): 63 s on 16 vCPUs (AMD EPYC)."]}}